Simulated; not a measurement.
{"formula": "LaNi2Ga5", "space_group": "Immm", "property": "relaxed structure and formation energy", "method": {"name": "r²SCAN", "program": "dft", "known_error": "On alloys and other crystals with few anions or none in our tests, it missed measured formation enthalpies by 0.05 eV per atom and volumes by 1.5% on average. Its competing phases and elements may have used one too. Put on one zero, their energies agreed within 0.13 meV per atom in nine of ten, but about one magnetic run in fifty ended in another state."}, "notes": ["A learned potential took the relaxation's first steps, and DFT finished it. No distortion of lower symmetry was looked for, except any that an order of spins or orbitals brings, so the crystal may be unstable against one.", "The hull is built from a list of measured and predicted phases of these elements, in the same method. Most of those were relaxed by a learned potential and then loosely by DFT, which in a few left the potential's cell as it was.", "In our tests the cohesive energies of 22 transition metals missed by 0.4 eV per atom on average, and a compound carries its elements' errors in proportion.", "The states at the Fermi level are averaged over about 0.1 eV.", "A label such as Ga1 counts that element's sites, in the structure's order.", "The formation energy is relative to double hcp La, ferromagnetic fcc Ni and α-Ga.", "Our list of phases has no other structure of this formula, so none was compared."], "values": {"formation_energy_eV_per_atom": -0.567, "energy_above_hull_meV_per_atom": 7, "cohesive_energy_eV_per_atom": 4.0, "band_gap_eV": 0.0, "states_at_fermi_level_per_eV_per_atom": 0.32, "unenhanced_sommerfeld_coefficient_mJ_per_K2_per_mol_of_atoms": 0.76, "density_g_per_cm3": 7.47, "volume_Å3_per_atom": 16.81, "magnetic_order": "none", "dimensions_of_bonding": 3, "is_polar": false, "nearest_neighbours_Å": {"Ni–Ga": 2.27, "La–Ni": 3.27}, "neighbours": {"La": "4 Ni at 3.27 Å, 14 Ga (8 at 3.30, 2 at 3.45 and 4 at 3.57 Å) and 2 La at 4.02 Å", "Ni": "7 Ga (1 at 2.27, 2 at 2.37 and 4 at 2.52 Å) and 2 La at 3.27 Å", "Ga1": "2 Ni at 2.27 Å (180° apart), 8 Ga at 2.85 Å and 2 La at 3.45 Å", "Ga2": "3 Ni (1 at 2.37 and 2 at 2.52 Å), 6 Ga at 2.64 to 3.06 Å and 3 La (2 at 3.30 and 1 at 3.57 Å)"}, "lowest_mixture_of_other_formulas": [{"formula": "Ni2Ga3", "space_group": "P-3m1", "share_of_atoms": 0.625, "formation_energy_eV_per_atom": -0.426, "structure_is_from": "the Materials Project"}, {"formula": "LaGa2", "space_group": "P6/mmm", "share_of_atoms": 0.375, "formation_energy_eV_per_atom": -0.819, "structure_is_from": "the Materials Project"}], "energy_above_that_mixture_meV_per_atom": 7}, "structure": {"cell": {"a": 4.021, "b": 6.897, "c": 9.697}, "sites": [["La", "2a", 0, 0, 0], ["Ni", "4j", 0.5, 0, 0.2662], ["Ga", "2d", 0.5, 0, 0.5], ["Ga", "8l", 0, 0.1916, 0.3423]], "relaxed_in": "r²SCAN", "before_relaxation": {"source": "a calculated one, made by putting other elements into a structure from the Materials Project or the Crystallography Open Database and relaxing it with the learned potential PET-OMat", "space_group": "Immm", "cell": {"a": 4.04, "b": 6.972, "c": 9.782}, "sites": [["La", "2a", 0, 0, 0], ["Ni", "4j", 0.5, 0, 0.2657], ["Ga", "2d", 0.5, 0, 0.5], ["Ga", "8l", 0, 0.194, 0.3449]]}}, "notes_on_the_results": {"notes": ["The relaxed crystal is itself among the listed phases, one built by analogy with a form of LaNi₂Al₅.", "No lower state came from starting with parallel spins."]}, "run_times": {"relaxation_and_ground_state": ["The learned potential PET-OMat, first guess at the structure, which DFT may not use (8 atoms): 7 s on 4 vCPUs (Intel Xeon).", "r²SCAN single point, 5 runs (8 atoms): from 10 s (72 k-points, spin-polarised) to 18 s (288 k-points, spin-polarised, light settings) on 4 vCPUs (AMD EPYC), summing to 67 s.", "r²SCAN relaxation (8 atoms, 288 k-points, 6 steps): 11 s on 16 vCPUs (AMD EPYC).", "r²SCAN single point with band energies (8 atoms, 320 k-points, bands at 286 k-points): 15 s on 16 vCPUs (AMD EPYC).", "Together these used 12 vCPU-minutes."]}}